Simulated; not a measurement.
{"formula": "MgGeF6·6H2O", "space_group": "P2_1/c", "property": "spin–orbit splittings at the band edges", "method": {"name": "r²SCAN with spin–orbit coupling", "program": "dft", "known_error": "In our tests on 11 semiconductors with no atom heavier than tellurium, r²SCAN's split-off energies were typically 5% under the measured ones (in Carrier and Wei, arXiv:cond-mat/0403409), while its gaps are usually too narrow, and its spin splittings have had only one test against measurement (Sakano et al., arXiv:1205.3005)."}, "notes": ["The bands, and so the gap, were made self-consistent with spin–orbit coupling, with no atom moved.", "The crystal has an inversion, which with time reversal keeps every level twofold, so no band's spins are split.", "The remaining notes are on the crystal's structure and ground state.", "In a crystal of molecules, the gap in r²SCAN+rVV10 was typically 35 to 45% narrower than by G₀W₀ in our tests."], "structure": {"cell": {"a": 6.423, "b": 9.378, "c": 8.456, "beta": 98.89}, "sites": [["Mg", "2a", 0, 0, 0], ["Ge", "2d", 0.5, 0, 0.5], ["O", "4e", 0.0565, 0.0484, 0.7756], ["O", "4e", 0.164, 0.1769, 0.0908], ["O", "4e", 0.2765, 0.6158, 0.5329], ["H", "4e", 0.0442, 0.5738, 0.8178], ["H", "4e", 0.1929, 0.0386, 0.7411], ["H", "4e", 0.2699, 0.7183, 0.5158], ["H", "4e", 0.2364, 0.1797, 0.2003], ["H", "4e", 0.2449, 0.235, 0.0271], ["H", "4e", 0.3839, 0.5996, 0.6252], ["F", "4e", 0.2539, 0.5958, 0.9765], ["F", "4e", 0.3682, 0.1539, 0.4027], ["F", "4e", 0.4489, 0.066, 0.6905]], "relaxed_in": "r²SCAN+rVV10", "starting_structure": "a calculated one from the Materials Project"}, "values": {"r²SCAN_gap_without_the_coupling_eV": 5.88, "r²SCAN_gap_with_the_coupling_eV": 5.88, "valence_top_at": "Γ", "conduction_bottom_at": "Γ", "valence_spin_splitting_meV": 0, "valence_spin_splitting_coefficient_α_eV_Å": 0, "conduction_spin_splitting_meV": 0, "conduction_spin_splitting_coefficient_α_eV_Å": 0}, "ground_state": {"method": "r²SCAN+rVV10", "program": "dft", "energy_above_hull_meV_per_atom": 6, "magnetic_order": "none"}, "notes_on_the_results": {"notes": ["Without the coupling, neither edge is a threefold level that lies clear of the other bands, so no split-off energy is given."]}, "run_times": {"this_property": ["r²SCAN single point, 2 runs (52 atoms): 12 s (24 k-points) and 29 s (84 k-points) on 16 vCPUs (Intel Xeon).", "r²SCAN single point with band energies, 2 runs (52 atoms, 24 k-points): 11 s (bands at 5 k-points) and 17 s (bands at 70 k-points) on 16 vCPUs (Intel Xeon).", "r²SCAN+SOC single point with band energies (52 atoms, 24 k-points, with a search for the band edges over many further k-points): 56 s on 16 vCPUs (Intel Xeon).", "Together these used 33 vCPU-minutes."]}}